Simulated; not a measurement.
{"formula": "ScNiZn11", "space_group": "C2/m", "property": "electric field gradients and quadrupole couplings", "method": {"name": "r²SCAN", "program": "our DFT code", "known_error": "In our tests on 74 crystals, 83 quadrupole couplings of various elements lay typically 10% from the measured ones, and within 25% four times in five, though small ones can be far off."}, "notes": ["The gradients are for atoms at rest. Vzz is the tensor's principal value of largest size. A coupling is the size of eQVzz/h, for the isotope's tabulated quadrupole moment Q (Stone, IAEA, INDC(NDS)-0833, 2021). A site's number counts its element's sites in the structure's order.", "The gradient at Ni is less sure than the known error says. In our repeats of gradients over 0.3 × 10²¹ V/m² that passed our other checks, our DFT code's and VASP's sizes differed by over a quarter at 17 of 48 sites of Ni and 12 of 44 of Ir, against 4% of all others.", "At Ni, Zn1, Zn2, Zn3 and Zn4, a coarser mesh of k-points may change the gradient by up to a quarter, or by 0.04 × 10²¹ V/m² where it is small."], "caution": "Some of these results are doubtful; see the notes after them.", "values": {"sites": {"Sc": {"Vzz_1e21_V_per_m2": -0.92, "asymmetry": 0.1, "Vzz_axis": "towards a neighbouring Ni", "isotope": "45Sc", "quadrupole_coupling_size_MHz": 4.88, "highest_NQR_line_MHz": 1.04}, "Ni": {"Vzz_1e21_V_per_m2": 1.16, "asymmetry": 0.18, "isotope": "61Ni", "quadrupole_coupling_size_MHz": 4.54, "highest_NQR_line_MHz": 2.28}, "Zn1": {"Vzz_1e21_V_per_m2": -4.56, "asymmetry": 0.51, "isotope": "67Zn", "quadrupole_coupling_size_MHz": 13.5, "highest_NQR_line_MHz": 3.86}, "Zn2": {"Vzz_1e21_V_per_m2": 1.55, "asymmetry": 0.59, "isotope": "67Zn", "quadrupole_coupling_size_MHz": 4.56, "highest_NQR_line_MHz": 1.29}, "Zn3": {"Vzz_1e21_V_per_m2": 3.16, "asymmetry": 0.96, "isotope": "67Zn", "quadrupole_coupling_size_MHz": 9.31, "highest_NQR_line_MHz": 2.48}, "Zn4": {"Vzz_1e21_V_per_m2": 2.92, "asymmetry": 0.53, "isotope": "67Zn", "quadrupole_coupling_size_MHz": 8.6, "highest_NQR_line_MHz": 2.46}}}, "structure": {"cell": {"a": 4.97, "b": 12.255, "c": 6.589, "beta": 112.15}, "sites": [["Sc", "2a", 0, 0, 0], ["Ni", "2c", 0, 0, 0.5], ["Zn", "2d", 0, 0.5, 0.5], ["Zn", "4e", 0.25, 0.25, 0], ["Zn", "8j", 0.1144, 0.3947, 0.2161], ["Zn", "8j", 0.163, 0.1709, 0.3552]], "relaxed_in": "r²SCAN", "starting_structure": "a calculated one from the Alexandria database"}, "ground_state": {"method": "r²SCAN", "program": "our DFT code", "energy_above_hull_meV_per_atom": 10, "magnetic_order": "none"}, "notes_on_the_results": {"notes": ["At Sc, a coarser mesh of k-points changes the gradient by 8%.", "Where the asymmetry is near 1, Vzz's sign and axis say little."]}, "run_times": {"this_property": ["Our DFT code, r²SCAN single point with electric field gradients, 2 runs (13 atoms): 22 s (480 k-points) and 38 s (1,120 k-points) on 16 vCPUs (AMD EPYC)."]}}